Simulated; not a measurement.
{"material": "MoSe₂ on BiClTe", "family": "stacked monolayers of unlike semiconductors", "design": {"first": "BiClTe", "second": "MoSe2"}, "what": "The band offsets of one monolayer on another. The barrier for an electron is the second sheet's conduction edge less the first's, and for a hole the first's valence edge less the second's. Where a sheet's two faces are of different elements, the one named last faces the other sheet. A polar sheet's free structure may be given either way up. No sheet's stability was tested. Structures are Cartesian, in Å.", "method": "The programs are VASP 6.6.1 (our patched build r9) and our DFT code, both without spin polarisation. Each free sheet is relaxed in r²SCAN+rVV10 in VASP, within its structure type, after a rough relaxation in PBEsol. Its band edges against the vacuum are from HSE06 in VASP, plus a shift by spin–orbit coupling. Its r²SCAN edges, which are given for comparison, are also VASP's, without the coupling. For BiClTe, the spin–orbit shift is the difference between HSE06's bands with and without the coupling, in our DFT code. That sheet's bands are then interpolated onto a finer k-mesh, with the help of r²SCAN's bands with the coupling, also from our DFT code. The rise in the vacuum level across BiClTe is from HSE06 in VASP, plus what the coupling adds to it in our DFT code's HSE06. For MoSe₂, the spin–orbit shift is from r²SCAN in VASP. A slightly strained common cell gives the spacing, the binding and the dipole that joining makes, which is added to the offsets. The stack is relaxed in r²SCAN+rVV10 in VASP, with no dipole correction. Its binding and dipole are from single points in r²SCAN+rVV10 in our DFT code, with a dipole correction and without spin–orbit coupling. The common cell stands for a twisted or incommensurate stack, on which the spacing and binding depend. The sheets' mixing of states and screening of each other are left out, as are excitons, and an alloy is one ordered cell. The check against measurements used only VASP, with spin–orbit shifts from r²SCAN, so the steps in our DFT code are untested against measurement.", "check_against_measurements": {"summary": "No barrier for electrons was scored against a measurement in this family. Five between dichalcogenides of Mo, W or Pt were missed by 0.07 eV on average (Baranowski 2017, Li 2021, Catanzaro 2023, Zhao 2024, Zhang 2025). The one that was found for another sheet, from MoS₂ into BN, is converted from two measurements for holes that disagree (Xing 2020, Huberich 2026), and the calculation is 1.3 eV under their mean. The barrier for holes failed its check, mostly through doubtful measurements that it missed by up to 2.8 eV, as from WSe₂ into SnS₂ (Zribi 2019). It was 0.4 to 0.5 eV too small into BN from three dichalcogenides (Ulstrup 2019, Sushko 2020, Magorrian 2022), and 0.4 too large from MoSe₂ into PbI₂ (Xiao 2020). From WS₂ into GaS it is 0.97 eV, against 0.58 for stoichiometric GaS and 0.92 for a sulphur-poor film (Lu 2021). The least change below is a guess from those misses. No binding energy was checked.", "properties": {"barrier for electrons": {"bar": "unchecked", "least_change_taken_as_resolved": "0.6 eV"}}, "failed": {"barrier for holes": "an error in a change of 1.12 eV, against a bar of 0.35 and 1.07 for predicting no change, mostly through three doubtful measurements among nine"}}, "caution": "Some of these results are doubtful; see the notes after them.", "first": {"name": "BiClTe", "formula": "BiTeCl", "structure_type": "octahedra, like CdI₂", "edges_against_the_facing_vacuum_eV": {"r2SCAN": {"valence": -6.131, "conduction": -3.958}, "HSE06": {"valence": -6.347, "conduction": -3.876}, "HSE06_with_spin_orbit_shift": {"valence": -5.883, "conduction": -4.546}}, "edges_in_this_cell's_zone": ["Γ", "Γ"], "gap_eV": 1.337, "least_direct_gap_eV": 1.337, "vacuum_rise_from_far_to_facing_side_eV": -1.3, "before_relaxing": {"symbols": ["Cl", "Bi", "Te"], "cell": [[3.7752, 0.0, 0.0], [-1.8876, 3.269419, 0.0], [0.0, 0.0, 17.550974]], "positions": [[0.0, 2.179613, 7.0], [0.0, 0.0, 8.489593], [1.8876, 1.089806, 10.550974]]}, "relaxed": {"symbols": ["Cl", "Bi", "Te"], "cell": [[4.247868, 0.0, 0.0], [-2.123934, 3.678762, 0.0], [0.0, 0.0, 17.38931]], "positions": [[-0.0, 2.452508, 7.0], [-0.0, 0.0, 8.623537], [2.123934, 1.226254, 10.38931]]}}, "second": {"name": "MoSe2", "formula": "MoSe2", "structure_type": "trigonal prisms, like MoS₂", "edges_against_the_facing_vacuum_eV": {"r2SCAN": {"valence": -5.551, "conduction": -3.987}, "HSE06": {"valence": -5.744, "conduction": -3.84}, "HSE06_with_spin_orbit_shift": {"valence": -5.643, "conduction": -3.849}}, "edges_in_this_cell's_zone": ["K", "K"], "gap_eV": 1.795, "least_direct_gap_eV": 1.795, "vacuum_rise_from_far_to_facing_side_eV": 0.0, "before_relaxing": {"symbols": ["Se", "Mo", "Se"], "cell": [[3.3536, 0.0, 0.0], [-1.6768, 2.904303, 0.0], [0.0, 0.0, 17.349461]], "positions": [[-0.0, 1.936202, 7.0], [0.0, 0.0, 8.674731], [-0.0, 1.936202, 10.349461]]}, "relaxed": {"symbols": ["Se", "Mo", "Se"], "cell": [[3.307754, 0.0, 0.0], [-1.653877, 2.864599, 0.0], [0.0, 0.0, 17.318361]], "positions": [[-0.0, 1.909733, 7.0], [-0.0, 0.0, 8.65918], [-0.0, 1.909733, 10.318361]]}}, "alignment": "type II, with electrons in BiClTe and holes in MoSe₂, 1.08 eV apart", "barriers_from_first_into_second_eV": {"electron": 0.714, "hole": -0.256}, "stack": {"principal_strains": [[0.0152, 0.0152], [-0.0145, -0.0145]], "spacing_A": 3.657, "rigid_binding_meV_per_A2": 13.8, "rise_of_second_sheet_by_the_dipole_eV": 0.017, "before_relaxing": {"symbols": ["Cl", "Bi", "Te", "Cl", "Bi", "Te", "Cl", "Bi", "Te", "Cl", "Bi", "Te", "Se", "Mo", "Se", "Se", "Mo", "Se", "Se", "Mo", "Se", "Se", "Mo", "Se", "Se", "Mo", "Se", "Se", "Mo", "Se", "Se", "Mo", "Se"], "cell": [[8.624563, 0.0, 0.0], [-4.312282, 7.469091, 0.0], [0.0, 0.0, 24.136671]], "positions": [[0.0, 2.489697, 7.0], [0.0, 0.0, 8.623537], [2.156141, 1.244849, 10.38931], [-2.156141, 6.224243, 7.0], [-2.156141, 3.734546, 8.623537], [0.0, 4.979394, 10.38931], [4.312282, 2.489697, 7.0], [4.312282, 0.0, 8.623537], [6.468423, 1.244849, 10.38931], [2.156141, 6.224243, 7.0], [2.156141, 3.734546, 8.623537], [4.312282, 4.979394, 10.38931], [4.622282, 2.659697, 17.136671], [5.238322, 4.438052, 15.477491], [4.622282, 2.659697, 13.81831], [0.92604, 6.927749, 17.136671], [5.854362, 1.237013, 15.477491], [0.92604, 6.927749, 13.81831], [1.54208, 3.72671, 17.136671], [2.158121, 5.505065, 15.477491], [1.54208, 3.72671, 13.81831], [2.158121, 0.525671, 17.136671], [2.774161, 2.304026, 15.477491], [2.158121, 0.525671, 13.81831], [-1.538121, 4.793723, 17.136671], [-0.92208, 6.572078, 15.477491], [-1.538121, 4.793723, 13.81831], [7.702483, 1.592684, 17.136671], [-0.30604, 3.371039, 15.477491], [7.702483, 1.592684, 13.81831], [4.006241, 5.860736, 17.136671], [0.31, 0.17, 15.477491], [4.006241, 5.860736, 13.81831]]}, "relaxed": {"symbols": ["Cl", "Bi", "Te", "Cl", "Bi", "Te", "Cl", "Bi", "Te", "Cl", "Bi", "Te", "Se", "Mo", "Se", "Se", "Mo", "Se", "Se", "Mo", "Se", "Se", "Mo", "Se", "Se", "Mo", "Se", "Se", "Mo", "Se", "Se", "Mo", "Se"], "cell": [[8.624563, 0.0, 0.0], [-4.312282, 7.469091, 0.0], [0.0, 0.0, 24.344817]], "positions": [[0.002433, 2.484594, 7.001144], [-0.001176, 0.000544, 8.590639], [2.156662, 1.255848, 10.325538], [-2.161815, 6.222655, 7.00189], [-2.157339, 3.734282, 8.59126], [0.003471, 4.979486, 10.337095], [4.315004, 2.48844, 7.0], [4.31499, 0.000492, 8.589778], [6.460164, 1.242753, 10.335436], [2.15744, 6.231168, 7.001086], [2.15566, 3.733754, 8.587495], [4.316436, 4.970316, 10.3293], [4.622546, 2.658475, 17.339119], [5.236253, 4.437067, 15.664452], [4.621589, 2.66006, 13.978729], [0.927683, 6.929029, 17.339657], [5.854946, 1.238237, 15.659908], [0.925628, 6.928433, 13.981828], [1.542584, 3.72634, 17.339333], [2.155881, 5.505329, 15.663814], [1.544317, 3.725275, 13.981938], [2.161404, 0.526102, 17.344817], [2.775838, 2.304082, 15.663458], [2.157189, 0.517477, 14.002988], [-1.539266, 4.792276, 17.342581], [-0.920333, 6.568118, 15.667303], [-1.544128, 4.791793, 13.986454], [7.69994, 1.596443, 17.342942], [-0.3053, 3.372766, 15.663359], [7.710565, 1.594997, 13.989849], [4.004046, 5.858237, 17.344291], [0.309217, 0.171996, 15.674897], [4.003979, 5.869807, 13.99798]]}}, "notes_on_the_results": {"warnings": ["One barrier is too near zero for this method to settle the type of alignment."]}, "run_times": ["HSE06 bands of a free sheet in our DFT code, on 12×12 k-points (3 atoms): 20 s on 16 vCPUs (Intel Xeon).", "HSE06 bands of a free sheet with spin–orbit coupling in our DFT code, on 12×12 k-points (3 atoms): 348 s on 16 vCPUs (Intel Xeon).", "r²SCAN bands of a free sheet with spin–orbit coupling in our DFT code, on 24×24 k-points (3 atoms): 67 s on 16 vCPUs (AMD EPYC).", "single point in r²SCAN+rVV10, in our DFT code, 3 runs (12 to 33 atoms): 11 to 50 s each on 8 vCPUs (AMD EPYC, Intel Xeon)."]}